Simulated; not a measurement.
{"formula": "Ba2InAlO5", "space_group": "P6_3/mmc", "property": "effective masses", "method": {"name": "r²SCAN without spin–orbit coupling or phonons, as the bare bands' conductivity masses, averaged over each edge's carriers at 300 K", "program": "The DFT code and BoltzTraP2 26.3.1", "known_error": "We have no test on bands as narrow as its holes', whose masses depend strongly on the functional, and whose real carriers often hop as small polarons, while in our tests the electrons' masses of 12 semiconductors were 8% off HSE06's."}, "notes": ["A carrier's mass is the harmonic mean over directions.", "The distance to the next band is the least at one k-point, among the states within 0.1 eV of the edge.", "Spin–orbit coupling on its heavy atoms can change the masses markedly.", "Values are capped at 50 mₑ. A heavier mass is only rough, and the interpolation's noise can make it far too light.", "The remaining notes are on the crystal's structure and ground state.", "A real form can lie above another if it is made at high pressure or temperature. DFT can also misrank two forms, as r²SCAN puts rutile above anatase, and hcp Co above bcc.", "The gap of an oxide of Zn, Cd, In or tetravalent Sn in r²SCAN is often half the real one."], "values": {"electron_mass_mₑ": 0.49, "electron_masses_by_direction_mₑ": {"in the ab plane": 0.49, "along c": 0.49}, "electron_density_of_states_mass_mₑ": 0.48, "effective_density_of_conduction_states_at_300_K_per_cm3": 8.2e+18, "conduction_bottom_at": "Γ", "distance_to_the_next_conduction_band_eV": 0.19, "hole_mass_mₑ": 3.6, "hole_masses_by_direction_mₑ": {"in the ab plane": 2.4, "along c": "over 50"}, "hole_density_of_states_mass_mₑ": 7.5, "effective_density_of_valence_states_at_300_K_per_cm3": 5.2e+20, "valence_top_at": "Γ", "distance_to_the_next_valence_band_eV": 0.0}, "structure": {"cell": {"a": 5.86, "c": 19.765}, "sites": [["Ba", "2a", 0, 0, 0], ["Ba", "2c", "1/3", "2/3", 0.25], ["Ba", "4f", "1/3", "2/3", 0.6057], ["In", "4f", "1/3", "2/3", 0.0667], ["Al", "4e", 0, 0, 0.1631], ["O", "2b", 0, 0, 0.25], ["O", "6g", 0.5, 0, 0], ["O", "12k", 0.1633, 0.3266, 0.1338]], "relaxed_in": "r²SCAN", "starting_structure": "a measured one from the Crystallography Open Database"}, "ground_state": {"method": "r²SCAN", "program": "dft", "energy_above_hull_meV_per_atom": 18, "magnetic_order": "none"}, "notes_on_the_results": {"notes": ["Holes, whose edge lies at Γ: 2.42 mₑ in the ab plane and 360 along c, with a harmonic mean of 3.62. Their density-of-states mass, with all bands and valleys, is 7.53 mₑ. Two bands meet at the edge.", "The remaining notes are on the crystal's structure and ground state.", "The crystal lies 18 meV per atom above another structure of this formula, one built by analogy with a form of Ba₂InGaO₅, in space group Imma."]}, "run_times": {"this_property": ["r²SCAN single point with band energies, 6 runs (36 atoms, 32 k-points): from 10 s (bands at 15 k-points) to 82 s (bands at 320 k-points) on 16 vCPUs (AMD EPYC), summing to 3.3 min.", "BoltzTraP2, band interpolation and Boltzmann transport (36 atoms, 8 bands, 105 irreducible k-points): 14 s on 4 vCPUs (AMD EPYC).", "Together these used 53 vCPU-minutes."]}}